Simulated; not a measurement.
{"formula": "Ag5Sb4", "space_group": "I4/mmm", "property": "electric field gradients and quadrupole couplings", "method": {"name": "r²SCAN", "program": "dft", "known_error": "In our tests on 74 crystals, 83 quadrupole couplings of various elements lay typically 10% from the measured ones, and within 25% four times in five, though small ones can be far off."}, "notes": ["The gradients are for atoms at rest. Vzz is the tensor's principal value of largest size. A coupling is the size of eQVzz/h, for the isotope's tabulated quadrupole moment Q (Stone, IAEA, INDC(NDS)-0833, 2021). A site's number counts its element's sites in the structure's order.", "Spin–orbit coupling is left out, which can move the gradients at and beside Sb. In our tests it moved some heavy elements' by next to nothing, and Bi's in Bi₂Se₃ by over half."], "caution": "Some of these results are doubtful; see the notes after them.", "values": {"sites": {"Ag1": {"Vzz_1e21_V_per_m2": 1.96, "asymmetry": 0.0}, "Ag2": {"Vzz_1e21_V_per_m2": 2.35, "asymmetry": 0.19}, "Sb": {"Vzz_1e21_V_per_m2": 9.76, "asymmetry": 0.08, "Vzz_axis": "at right angles to c", "isotope": "121Sb", "quadrupole_coupling_size_MHz": 128, "highest_NQR_line_MHz": 38.4}}}, "structure": {"cell": {"a": 9.494, "c": 4.381}, "sites": [["Ag", "2a", 0, 0, 0], ["Ag", "8h", 0.3407, 0.3407, 0], ["Sb", "8i", 0.2995, 0, 0]], "relaxed_in": "r²SCAN", "starting_structure": "a calculated one from the Alexandria database"}, "ground_state": {"method": "r²SCAN", "program": "dft", "energy_above_hull_meV_per_atom": 145, "magnetic_order": "none"}, "notes_on_the_results": {"notes": ["Among the atoms of Sb, Vzz lies along 2 different directions.", "By Löwdin's projections, Sb's p orbital along the axis of Vzz holds 1.14 electrons, and the two across it 1.19 each on average. These counts move charge from anions to cations, so they compare only between sites with like neighbours, and to about 0.03 electron. In our tests an imbalance of under 0.2 electron followed the gradient poorly.", "At Ag1 and Ag2, a coarser mesh of k-points may change the gradient by up to a quarter, or by 0.04 × 10²¹ V/m² where it is small."]}, "run_times": {"this_property": ["r²SCAN single point with electric field gradients (9 atoms, 2,187 k-points): 27 s on 16 vCPUs (Intel Xeon).", "r²SCAN single point with electric field gradients (9 atoms, 1,029 k-points): 49 s on 4 vCPUs (Intel Xeon).", "r²SCAN single point (9 atoms, 648 k-points): 56 s on 4 vCPUs (Intel Xeon).", "Together these used 14 vCPU-minutes."]}}